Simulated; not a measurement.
{"formula": "Nb2SnC", "space_group": "P6_3/mmc", "property": "the elastic constants, and the bulk, shear and Young's moduli", "method": {"name": "small strains, starting from the crystal as relaxed in BLYP", "program": "our DFT code", "run_in": "BLYP", "as_run": ["Our DFT code strained the relaxed crystal, in BLYP."], "in_general": "The cell is strained slightly along each independent direction, its atoms are relaxed, and the elastic constants are read from the stresses, in the ground state's own method and magnetic order. The moduli are Hill's means for a dense polycrystal at 0 K. They say how a perfect crystal gives at first, and nothing of when it yields or breaks. Our DFT code, VASP or ABINIT gives the forces and stresses, and our own scripts fit the constants to them. Outside our DFT code they also relax the atoms, and they correct VASP's stress for its cutoff."}, "notes": ["Our DFT code strained the relaxed crystal, in BLYP."], "structure": {"cell": {"a": 3.337, "c": 13.942}, "sites": [["Nb", "4f", "1/3", "2/3", 0.5812], ["Sn", "2c", "1/3", "2/3", 0.25], ["C", "2a", 0, 0, 0]], "relaxed_in": "BLYP", "starting_structure": "a calculated one from the Materials Project"}, "values": {"bulk_modulus_in_GPa": 136, "shear_modulus_in_GPa": 65, "Young's_modulus_in_GPa": 168}, "notes_on_the_results": {"notes": ["Elastic constants in GPa (atoms relaxed under strains of about 2%, x along a and y in the plane of a and b): C₁₁ = 209, C₁₂ = 80.0, C₁₃ = 111, C₃₃ = 212, C₄₄ = 78.6.", "A polycrystal, by Hill's mean: bulk modulus 136 GPa, shear modulus 64.8 GPa, Young's modulus 168 GPa, Poisson's ratio 0.29."]}, "run_times": {"this_calculation": ["Our DFT code, BLYP relaxation in a fixed cell for the elastic constants, 4 runs (8 atoms, 2,000 k-points): from 11 s (3 steps) to 72 s (5 steps) on 16 vCPUs, summing to 2.2 min."]}}